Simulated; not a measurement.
{"step": "Al(iPr-amd)(C2H5)2* → Al(C2H5)2* + iPr-amd*", "abbreviations": {"iPr-amd": "N,N'-diisopropylacetamidinate, C8H17N2"}, "face": "CoAl(110)", "about": "Part of a network of reactions for the thermal atomic layer deposition of CoAl on itself. The slab was cut from the crystal at rev-vdW-DF2's lattice (a = 2.839 Å), and is 6.2 Å thick, with its lowest 50% of atoms held and Al and Co outermost. It's the face that NiAl and RhAl have lowest in rev-vdW-DF2, and its surface energy is 5% above that of CoAl's own lowest, (210), at the middle of the film's range of chemical potentials. In rev-vdW-DF2's tests of this slab with Cl, CO and an adatom, a finer k-mesh than the energies' moved an energy of adsorption by up to 0.02 eV (0.8%), a wider cell (where the site was the same) by 0.006 eV (0.3%), and more held layers by 0.04 eV (1.9%), where the percentages are of those energies' mean size. The clean slab has no moment in rev-vdW-DF2, but r²SCAN+rVV10 has a magnetic state that is 41 meV an atom lower, which isn't used.", "method": "Plane-wave PAW DFT in our DFT code. rev-vdW-DF2 made the structures and vibrations, from starts that learned potentials proposed, and r²SCAN+rVV10, optB88-vdW and RPBE are single points on those structures. optB88-vdW is close kin to rev-vdW-DF2, so their agreement shows little, and RPBE has no dispersion, so it binds large fragments too weakly. A star marks what is adsorbed. Each fragment is alone in its cell on a clean face, where a film that grows is crowded and rough. Energies are electronic, with no zero-point energy unless they say so. The slab is Al56Co56, with its lowest 56 atoms held, in a cell of 1.60 nm² by 25 Å, with a dipole correction. Its k-mesh is 2×2 shifted for structures and 2×2 shifted for energies, which are extrapolated from a Gaussian smearing of 0.2 eV. Each energy had a search for lower electronic states. rev-vdW-DF2's also tested for a magnet, and the other methods have spin only where it found one. Wavenumbers are with the slab held still, so by the reduced mass the stretch of a bond to one of its atoms is too low, by up to about half where that atom is much the lighter. Reactants and products are each at their lowest found, and apart, from runs that aren't among those timed here. Free molecules and solids were relaxed in rev-vdW-DF2 too, in cells and meshes of their own, and each method has one cutoff for them and the slab. Atoms count as bonded within 1.22 times the sum of their covalent radii plus 0.1 Å, and hollows of different stacking aren't told apart.", "search": "The learned potential PET-MAD began 32 scans, and refined the lowest, which it also tried at 24 other places. Another learned potential climbed from 32 copies of the lowest tops. DFT tried 2 of the lowest paths, and a lower one may exist. Moves between sites and conformers are taken to be faster than the step. One calculator jumped between all these structures, which is the likely cause of any warning on its trajectory's energy.", "known_errors": ["Against 15 barriers of small molecules on Ru, Rh, Ir and NiAl, derived from measurements (three are those of functionals that match molecular beams, one of them RPBE), the mean absolute error was 0.41 eV (46% of the mean size) in rev-vdW-DF2, 0.50 (55%) in r²SCAN+rVV10, 0.35 (39%) in optB88-vdW and 0.16 (18%) in RPBE. On average rev-vdW-DF2 put the 7 from the gas 0.56 eV (77%) too low, the 5 splittings on the surface 0.29 eV (31%) too low and the 3 recombinations 0.28 eV (22%) too high. In rev-vdW-DF2, 29 differences between them of over 0.2 eV (0.87 on average) were 58% off, and 86% had the right sign. So rev-vdW-DF2 missed our pass mark (0.2 eV and 25%, with differences under 50% off and 85% right in sign). RPBE met it. Trends between faces are barely tested. No measured case had a halogen, a precursor or a large ligand, or was on Mo or a silicide.", "In all 26 whole reactions that were checked against tabulated enthalpies (of metal halides, carbonyls and RuO₄), all four methods put the way from the gaseous precursor to the film too far uphill, by a mean 1.6 to 1.9 eV a molecule (47% to 57% of the mean size). Their spread doesn't show this error, and how it's shared among the steps is unknown.", "A random 162 steps were searched again on PET-MAD alone, about three times as hard and from another seed. In rev-vdW-DF2 its top was over 0.1 eV lower (about 14% of a typical barrier) in 24, and that much higher in 11. Only 10 of the lower ones were converged saddles that lead to the products, and those were at most 0.5 eV lower.", "As a test of the program alone, VASP made r²SCAN+rVV10 single points on the same structures for 1099 steps of smaller fragments without spin. Its barriers differed from our DFT code's by a mean 0.004 eV (0.6% of their mean size), and by at most 0.03."], "outcome": "The top is a saddle that was converged on DFT's forces, with a negative curvature along its mode. DFT relaxations from its two sides gave the structures before and after it. Those could stop at 0.05 eV/Å, so either may be a shelf and no true minimum.", "top_above_the_reactants_eV": {"rev-vdW-DF2": 0.05, "r²SCAN+rVV10": 0.06, "optB88-vdW": 0.05, "RPBE": -0.04, "range": "0.10 eV, of values near zero (0.01 eV without RPBE)"}, "top_above_the_free_molecule_eV": {"rev-vdW-DF2": -1.36, "r²SCAN+rVV10": -1.61, "optB88-vdW": -1.41, "RPBE": 1.31, "range": "2.92 eV, 205% of their mean size (0.25 eV without RPBE)", "signs": "differ, but only by RPBE's"}, "reaction_energy_eV": {"rev-vdW-DF2": -0.5, "r²SCAN+rVV10": -0.67, "optB88-vdW": -0.3, "RPBE": -0.44, "range": "0.37 eV, 77% of their mean size (0.37 eV without RPBE)", "signs": "agree"}, "rates": {"about": "By transition-state theory, at kT/h over the highest in free energy of the top and the two sides, with no tunnelling, diffusion or count of equivalent paths. Where two fragments meet, a constant is per site, and is to be multiplied by both coverages. The adsorbate's atoms vibrate harmonically on a rigid slab, with imaginary modes and those under 50 cm⁻¹ raised to that, which understates the entropy of what is loosely bound.", "°C": [200, 300, 400], "forward": {"rev-vdW-DF2_zero_point_change_to_the_top_eV": -0.01, "rev-vdW-DF2_prefactor_over_the_top_at_300_°C_per_s": "1.1e+13", "log10_rate_constant_per_s": {"rev-vdW-DF2": [12.6, 12.7, 12.8], "r²SCAN+rVV10": [12.5, 12.6, 12.7], "optB88-vdW": [12.6, 12.7, 12.8], "RPBE": [13.0, 13.1, 13.1], "range": [0.5, 0.5, 0.4], "range_without_RPBE": [0.1, 0.1, 0.1]}}, "backward": {"rev-vdW-DF2_zero_point_change_to_the_top_eV": -0.02, "rev-vdW-DF2_prefactor_over_the_top_at_300_°C_per_s": "2.2e+13", "log10_rate_constant_per_s": {"rev-vdW-DF2": [7.7, 8.7, 9.4], "r²SCAN+rVV10": [5.7, 7.1, 8.1], "optB88-vdW": [9.8, 10.5, 10.9], "RPBE": [8.7, 9.6, 10.2], "range": [4.1, 3.4, 2.8], "range_without_RPBE": [4.1, 3.4, 2.8]}}, "from_the_gas": {"about": "Of an ideal gas that is trapped at every collision, and then either leaves or takes this step, on 15 sites a nm².", "collisions_per_site_and_s_at_10_Pa": [5400.0, 4900.0, 4500.0], "log10_chance_per_collision": {"rev-vdW-DF2": [0.0, 0.0, 0.0], "r²SCAN+rVV10": [0.0, 0.0, 0.0], "optB88-vdW": [0.0, 0.0, 0.0], "RPBE": [-22.8, -20.2, -18.3], "range": [22.8, 20.2, 18.3], "range_without_RPBE": [0.0, 0.0, 0.0]}}}, "in_rev-vdW-DF2": {"apart": {"Al(iPr-amd)(C2H5)2*": "Al to 2 Al and 1 Co; N to 1 Al; N to 1 Co", "Al(C2H5)2*": "Al to 2 Al and 2 Co; C to 1 Co", "iPr-amd*": "C to 1 Co; N to 1 Al and 1 Co (×2)"}, "along_the_path": {"before": {"eV_against_the_top_on_the_structures_mesh": -0.05, "parting_Al1–N21_Å": 2.23, "bonded": "Al to 2 Al and 1 Co; N to 1 Al; N to 1 Co"}, "top": {"eV_against_the_top_on_the_structures_mesh": 0.0, "parting_Al1–N21_Å": 2.78, "bonded": "Al to 2 Al and 1 Co; N to 1 Al; N to 1 Co"}, "after": {"eV_against_the_top_on_the_structures_mesh": -0.2, "parting_Al1–N21_Å": 4.25, "bonded": "Al to 2 Al and 2 Co; N to 1 Al; N to 1 Al and 1 Co"}}, "at_the_top": {"bonds_to_the_slab_Å": {"Al1–Co(s)": [2.36], "Al1–Al(s)": [3.12, 3.13], "N21–Al(s)": [1.98], "N32–Co(s)": [2.04]}, "own_bonds_Å": {"Al1–C2": 2.02, "C2–C5": 1.53, "Al1–C9": 2.01, "C9–C12": 1.54, "C16–C20": 1.51, "C20–N21": 1.36, "N21–C22": 1.5, "C22–C24": 1.53, "C22–C28": 1.53, "C20–N32": 1.34, "N32–C33": 1.5, "C33–C35": 1.53, "C33–C39": 1.53}, "bader_charge_e": -0.25, "bader_charges_e": {"Al1": 2.02, "C2": -0.65, "C5": 0.03, "C9": -0.63, "C12": 0.02, "C16": 0.02, "C20": 0.97, "N21": -1.35, "C22": 0.31, "C24": 0.01, "C28": 0.01, "N32": -1.11, "C33": 0.3, "C35": 0.01, "C39": 0.01}, "work_function_eV": {"clean": 5.01, "with_it": 4.11}, "d_band_centre_of_the_bonded_atoms_when_clean_eV": -0.72, "largest_move_of_a_slab_atom_Å": 0.22, "wavenumbers_cm-1": "59i 41 43 51 73 77 88 96 100 111 118 128 135 150 156 166 170 181 188 195 201 206 222 238 254 270 280 292 322 324 342 394 401 429 439 463 491 558 575 576 595 611 703 756 788 860 880 886 888 894 901 919 925 926 928 969 978 987 1004 1017 1092 1098 1103 1110 1135 1144 1151 1153 1203 1204 1208 1251 1267 1300 1335 1346 1352 1354 1357 1362 1364 1369 1383 1393 1395 1399 1419 1422 1427 1428 1435 1437 1440 1442 1444 1448 1451 1466 1473 2491 2668 2763 2789 2877 2894 2909 2917 2925 2933 2935 2950 2955 2961 2964 2971 2980 2987 2989 2997 3002 3007 3008 3029 3056 3070 3107", "structure_Å": "Al1 0.00 0.00 2.13; C2 0.94 1.58 2.97; H3 1.84 1.70 2.31; H4 0.39 2.53 2.82; C5 1.41 1.44 4.42; H6 1.99 2.32 4.76; H7 2.06 0.56 4.56; H8 0.57 1.32 5.12; C9 -0.06 -1.57 3.39; H10 -0.84 -2.28 3.10; H11 -0.34 -1.18 4.39; C12 1.29 -2.30 3.50; H13 1.27 -3.10 4.26; H14 1.57 -2.78 2.54; H15 2.12 -1.62 3.76; C16 -3.33 -0.84 4.23; H17 -3.23 -1.86 4.59; H18 -4.30 -0.45 4.56; H19 -2.55 -0.24 4.69; C20 -3.18 -0.76 2.73; N21 -2.75 0.40 2.17; C22 -3.06 1.72 2.81; H23 -2.71 2.44 2.02; C24 -4.56 1.94 2.96; H25 -4.77 3.01 3.15; H26 -5.10 1.65 2.03; H27 -4.99 1.36 3.79; C28 -2.31 2.11 4.09; H29 -2.84 1.80 5.00; H30 -1.29 1.70 4.12; H31 -2.22 3.21 4.12; N32 -3.40 -1.82 1.93; C33 -4.09 -3.02 2.51; H34 -4.47 -3.56 1.59; C35 -5.37 -2.76 3.32; H36 -5.20 -2.61 4.39; H37 -5.93 -1.90 2.92; H38 -6.02 -3.65 3.22; C39 -3.16 -4.03 3.18; H40 -2.80 -3.69 4.16; H41 -2.27 -4.23 2.56; H42 -3.69 -4.98 3.32; Al(s) -0.40 2.18 -0.06; Al(s) 1.94 -1.15 -0.04; Co(s) -0.30 -0.26 -0.20; Al(s) -2.63 0.49 0.20; Co(s) -2.79 -2.01 0.00"}}, "notes": ["Whatever has over nine atoms other than H is in a wider cell than the rest. Each energy is taken against its own cell's clean slab.", "In RPBE the reactant lies above the free molecule at this structure, so that method's rates here mean little.", "No barrier was sought between the gas and its adsorbed state.", "In RPBE the top lies below the reactants or the products, so the barrier is only the rise to the higher of those."], "run_times": ["a search for a fragment's poses with the learned potential PET-MAD (154 atoms): 1,429 s on 16 vCPUs (AMD EPYC).", "a search for a step's saddles with the learned potential PET-MAD (154 atoms): 4,172 s on 16 vCPUs (Intel Xeon).", "rev-vdW-DF2 search for a saddle and its ends in our DFT code, with the learned potential PET-MAD choosing the steps (154 atoms): 1,378 s on 16 vCPUs (Intel Xeon).", "rev-vdW-DF2 relaxation of a slab in our DFT code (112 atoms): 90 s on 16 vCPUs (AMD EPYC).", "rev-vdW-DF2 single point on a slab in our DFT code, with a search for lower electronic states, 3 runs (112 to 154 atoms): 39 to 2,382 s each on 16 vCPUs (AMD EPYC, Intel Xeon).", "r²SCAN+rVV10 single point on a slab in our DFT code, with a search for lower electronic states, 2 runs (112 to 154 atoms): 229 to 357 s each on 16 vCPUs (AMD EPYC, Intel Xeon).", "optB88-vdW single point on a slab in our DFT code, with a search for lower electronic states, 2 runs (112 to 154 atoms): 59 to 122 s each on 16 vCPUs (AMD EPYC, Intel Xeon).", "RPBE single point on a slab in our DFT code, with a search for lower electronic states, 2 runs (112 to 154 atoms): 37 to 57 s each on 16 vCPUs (AMD EPYC).", "searches for saddles and their ends with a learned potential, and not DFT (154 atoms): 37 s on one shared H100.", "rev-vdW-DF2 force constants of an adsorbate by finite differences in our DFT code, 7 runs (154 atoms): 1,038 to 4,406 s each on 16 vCPUs (AMD EPYC, Intel Xeon)."]}